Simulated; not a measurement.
{"formula": "InP", "space_group": "F-43m", "property": "point defect", "of": {"defect": "Co on In's site"}, "method": {"name": "HSE06 supercell at one k-point, with the atoms relaxed from where r²SCAN+rVV10 left them after a search in PBEsol, and corrected for its size, with r²SCAN+rVV10's changes of energy in a larger supercell of 128 atoms", "program": "VASP 6.6.1, with our DFT code for the band gap and the permittivities, our DFT code for the step to the valence-band top, and pydefect 0.10.1 for the correction", "known_error": "Twelve levels of V to Ni in five semiconductors, none an oxide or halide, lay 0.2 eV too near the valence band on average and up to 0.75; those tests had no larger supercell and no relaxation in the hybrid. This method failed a later check on 3d metals on a host atom's site, though it would have passed without the cases in Ge. It missed 10 of 29 measured levels, and we allowed at most a fifth. With each missed one put at a band edge, it was off by 22% of the gap on average, and a guess of mid-gap by 22%. That leaves out 16 more, which it hadn't settled or hadn't been run for. Of the 14 in hosts other than Ge it missed 1, and was off by 9%, against that guess's 22%. Any check of this hybrid's levels against measurement, here or in the notes, used r²SCAN's step from the supercell's highest filled level to the valence-band top. None was repeated with the hybrid's own step, which is used here. That step is calculated in our DFT code, and is taken to be the same in VASP."}, "notes": ["Charges from +2 to −4 were calculated, in a supercell of 54 atoms whose images lie 12.5 Å apart. There, at one mean-value k-point, away from Γ, VASP relaxed 36 defect structures with PBEsol, and then, with r²SCAN+rVV10, the best at each charge that the defect held. A relaxation stops, often at its first step in the second functional, once it is predicted to gain under 4 meV more in the first or 8 meV in the second, and that gain is counted. One that runs out of steps may have up to 50 meV left. The size correction (after Kumagai and Oba) uses a static permittivity of 12.5.", "Where Co has a partly filled d or f shell, its levels are less sure, since its starting structures and spins come from semilocal functionals, and a hybrid too can misplace such a shell.", "An electron that might trap itself beside it wasn't sought. Only the nearest neighbours are listed, so longer bonds may be left out."], "caution": "Some of these results are doubtful; see the notes after them.", "values": {"host_band_gap_eV": 1.42, "stable_charges": [0, -1], "further_charges_may_be_stable": true, "transition_levels": [{"charges": "0/-1", "above_valence_band_eV": null, "below_conduction_band_eV": null}]}, "structure": {"cell": {"a": 5.886}, "sites": [["In", "4a", 0, 0, 0], ["P", "4c", 0.25, 0.25, 0.25]], "relaxed_in": "r²SCAN+rVV10", "starting_structure": "a measured one from the Crystallography Open Database"}, "ground_state": {"method": "r²SCAN+rVV10", "program": "our DFT code", "energy_above_hull_meV_per_atom": 0, "magnetic_order": "none"}, "notes_on_the_results": {"notes": ["VASP then relaxed the perfect cell and seven of the defect's structures in HSE06, on the same lattice but without dispersion forces. The perfect cell's atoms hardly moved. The valence-band top is the perfect cell's highest level, moved by HSE06's own step from its k-point to the true top, and the gap of 1.4 eV is HSE06's by our DFT code. The step from the perfect cell's highest filled level to the valence-band top is 0.14 eV, by two HSE06 runs in our DFT code on r²SCAN+rVV10's structures: the perfect supercell at its one k-point, and the crystal's own cell on a k-mesh. Having only one k-point shifts that level, usually downwards through the exact exchange, and counting the step from it cancels that error.", "A carrier is widely spread in the hybrid. In so small a cell its exchange with itself and the size correction then make its level too deep, so that isn't settled. In our tests such acceptors came out 0.15 to 0.35 eV deeper than measured.", "With r²SCAN+rVV10, VASP also relaxed the states that are stable or nearly so in a larger supercell, of 128 atoms whose images lie 16.6 Å apart, and corrected them likewise. That changed their energies by −0.23 eV at +2, −0.06 eV at +1, +0.03 eV at 0, −0.03 eV at −1 and +0.04 eV at −2. HSE06 wasn't run in that cell, and its energies at those charges are given the same changes. A still larger cell might move a level by up to as much again, either way.", "As the Fermi level rises through the gap, the defect's charge goes from 0 to −1. (0/−1) isn't settled, and came out 0.16 eV above the valence-band top and 1.26 eV below the conduction-band bottom. No positive state was found to be stable in the gap.", "Counting from the valence-band top, the study from r²SCAN+rVV10's energies, in the same gap, has (+2/0) at 0.03 eV; (0/−1) at 0.19 eV.", "At a charge of 0, with two unpaired electrons and 84% of the atoms' spin on one Co, it has 4 P at 2.39 Å, where In had 4 P at 2.55 Å. At a charge of −1, with three unpaired electrons and 93% of the atoms' spin on one Co, it has 4 P at 2.40 Å, where In had 4 P at 2.55 Å.", "In HSE06 some of the charge is in a band at a charge of +1, so that state is left out.", "At a charge of −3 the run of a structure that isn't among the stable ones in r²SCAN didn't finish soundly, and is left out.", "The defect's own relaxation in HSE06 gained 0.01 eV at +2, 0.10 eV at 0, 0.06 eV at −1, 0.05 eV at −2 and 0.01 eV at −4. At a charge of 0 a carrier has a wide orbital, which in so small a cell gains up to 0.10 eV too much by exchange with itself, so it may be bound that much less.", "The following capture's numbers are only for information, and aren't settled, since its level isn't. At a charge of 0 the defect can capture an electron from the conduction-band bottom, which frees 1.26 eV. The atoms then move, by 0.7 amu^½ Å in mass-weighted distance, and give 0.06 eV to phonons, so the emission peaks at 1.20 eV. Of that relaxation, 0.04 eV is the correction for the cell's size, mostly for the ions' polarisation beyond it. The motion and its forces are only those within the cell. They relax too little within the cell for the phonons' energy to be told from noise, but by a classical estimate the band is 0.13 eV wide at half its height at 300 K. As it came, that energy is 31 meV, for a Huang–Rhys factor of 1.9, which is only for information. The two states' parabolas cross 6.2 eV up, which is the classical barrier to capture without light. Any error in HSE06's gap passes into these energies.", "The functionals r²SCAN+rVV10, HSE06 and DD-RSH-CAM agree that this defect can turn negative (an acceptor level), but not on whether it can also turn positive (a donor level): in r²SCAN+rVV10 it is stable at a charge of +2, 0 and −1; in HSE06 and DD-RSH-CAM at 0 and −1. A level counts here however deep it is, and needn't dope the crystal. Further charges may be stable in each. No level has a value in two of them. These results aren't independent: each hybrid starts from r²SCAN+rVV10's structures and spins and tries no other charge, and r²SCAN+rVV10 takes HSE06's band edges. In this comparison HSE06's valence-band top rests on its own step from the supercell's k-point, and DD-RSH-CAM's on r²SCAN's, which can by itself part their levels.", "The remaining notes are on the crystal's structure and ground state.", "At its size, the gap in r²SCAN+rVV10 is typically 20 to 40% too narrow, by our tests, and can be under half the real one."]}, "run_times": {"this_property": ["Our DFT code, r²SCAN single point, 2 runs (2 atoms): 2 s (6×6×6 k-mesh) and 3 s (9×9×9 k-mesh) on 4 vCPUs (Intel Xeon).", "Our DFT code, r²SCAN single point with band energies, 3 runs (2 atoms): from 4 s (7×7×7 k-mesh, bands at 4 k-points) to 7 s (6×6×6 k-mesh, bands at 45 k-points) on 4 vCPUs, summing to 17 s.", "Our DFT code, HSE06 single point with band energies (2 atoms, 7×7×7 k-mesh, bands at 2 k-points): 11 s on 16 vCPUs (AMD EPYC).", "Our DFT code, r²SCAN DFPT Γ-point phonons, permittivity and Born charges with their ground state (2 atoms, 432 k-points, 2,000-point k-mesh for the density and further k-points of its own for the field's response): 14 s on 4 vCPUs (AMD EPYC).", "pydefect, finite-size charge corrections, 49 runs: 1 to 3 s each on 4 vCPUs (AMD EPYC), summing to 99 s.", "Our DFT code, HSE06 single point of the perfect supercell for the step to the valence-band top (54 atoms, 1 k-point): 23 s on 16 vCPUs (Intel Xeon).", "Our DFT code, HSE06 single point with band edges for the step to the valence-band top (2 atoms, 576 k-points): 11 s on 16 vCPUs (Intel Xeon).", "Its runs, timed or not, include those on the perfect crystal, and the semilocal search for the defect's structures."]}}